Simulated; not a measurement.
{"formula": "TiRh2Al8", "space_group": "Immm", "property": "optical response and colour of a metal", "method": {"name": "r²SCAN", "program": "dft", "known_error": "In our tests on 21 metals, its reflectance near 633 nm missed the measured one by 4 percentage points in the median, but by 19 to 28 in copper, TiN and AuAl₂, and in an earlier test by 38 in VN."}, "notes": ["The spectrum is that of independent particles, without local fields or spin–orbit coupling. The free electrons' damping isn't calculated, but taken as 0.1 eV. The transitions between bands are smeared by 0.1 eV, and their lifetimes, which would smooth peaks and dips, are left out.", "A reflectance is a flat surface's at normal incidence, and the colour is that of its mirror reflection in daylight. They and ε are means over polarisations. The film is free-standing and has that mean ε, and the sunlight is AM1.5G. The sphere is far smaller than the wavelength, and a value for a range is a mean over photon energy. The dip is the lowest clear local minimum from 390 to 750 nm, and its place is only rough.", "The lowest plasmon is taken as the first energy at which ε₁ rises through zero with an ε₂ under 2, or under 5 if that zero is sharp. The strongest peak of energy loss can lie far higher. Over 8 eV ε₁ often grazes zero, so the plasmon can be many eV wide, and another zero could have counted. Its energy hasn't been tested against measurement."], "structure": {"cell": {"a": 3.914, "b": 7.52, "c": 11.434}, "sites": [["Ti", "2a", 0, 0, 0], ["Rh", "4i", 0, 0, 0.3], ["Al", "4h", 0, 0.1932, 0.5], ["Al", "4j", 0.5, 0, 0.1571], ["Al", "8l", 0, 0.2749, 0.1595]], "relaxed_in": "r²SCAN", "starting_structure": "a calculated one from the Alexandria database"}, "values": {"unscreened_plasma_energy_of_free_electrons_eV": 3.22, "least_unscreened_plasma_energy_over_polarisations_eV": 2.13, "polarisation_of_plasmon_and_onset": "along a", "lowest_plasmon_eV": 17.53, "interband_onset_eV": null, "reflectance_percent": {"450 nm": 50, "550 nm": 49, "633 nm": 51, "650 nm": 51}, "permittivity_at_633_nm": {"ε1": 8.1, "ε2": 21}, "dip_in_reflectance": {"wavelength_nm": 510, "reflectance_percent": 46}, "interband_ε2": {"0.5 eV": 36, "0.75 eV": 36, "1 eV": 23, "1.25 eV": 20, "1.5 eV": 24, "2 eV": 21, "3 eV": 20, "5 eV": 14}, "colour_CIELAB": {"L*": 75, "a*": 4, "b*": 0, "C*": 4}, "sunlight_absorbed_by_an_opaque_piece_percent": 47, "daylight_through_a_10_nm_film_percent": 23, "width_of_hyperbolic_range_eV": 0.0, "absorption_of_a_small_sphere_in_water_um2_per_um3": {"400 to 700 nm": 11, "700 to 1350 nm": 4.9}, "mean_interband_ε2_from_800_to_2500_nm": 27}, "ground_state": {"method": "r²SCAN", "program": "dft", "energy_above_hull_meV_per_atom": 36, "magnetic_order": "none"}, "notes_on_the_results": {"notes": ["The free electrons' plasma energy is 3.22 eV (4.6 along a, 2.3 along b and 2.1 along c). The plasmon is given for light polarised along a, where the crystal conducts best. That polarisation's ε₁ first rises through zero at 1.10 eV, but with an ε₂ of 21 that is too damped to count as a plasmon. The lowest zero that is sharp, or has little loss, is the plasmon at 17.53 eV.", "Up to 8 eV, the mean ε₂ of the transitions between bands has a local peak of 22 at 2.9 eV. For light polarised along a, the ε₂ of the transitions between bands is already over 1 at 0.3 eV, the lowest energy that is looked at, so no onset is given. A clear window, in which it stays under 1 just above the plasmon, is looked for only where the plasmon lies under 5 eV.", "At 633 nm, depending on the polarisation, it reflects 50% along a, 52% along b and 52% along c, a contrast of 2 points.", "The absorption of a small sphere of it in water has no strong, clear peak between 0.5 and 5 eV, but rises to 41 μm² per μm³ by 5 eV. The sphere's plasmon needs ε₁ near −3.5 and a small ε₂.", "From 3.16 eV to 4.88 eV, ε₁ is negative for one polarisation and positive for another, and that is the widest of several such stretches. But to count as hyperbolic it has to be larger in size than ε₂ in both, and no such range is 0.05 eV wide. Within that stretch it comes nearest at 4.17 eV, where ε is −2.1 + 12i along a, 2.9 + 14i along b and −2.8 + 14i along c."]}, "run_times": {"this_property": ["r²SCAN single point with independent-particle optics (11 atoms, 400 k-points, 100-point k-mesh for the optics, 103 bands, k·p interpolation between the k-points): 79 s on 4 vCPUs (AMD EPYC)."]}}